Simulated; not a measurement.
{"formula": "La3Pd2Pt2Ge4", "space_group": "Immm", "property": "relaxed structure and formation energy", "method": {"name": "r²SCAN", "program": "dft", "known_error": "On alloys and other crystals with few anions or none in our tests, it missed measured formation enthalpies by 0.05 eV per atom and volumes by 1.5% on average. Its competing phases and elements may have used any of our builds. Put on one zero, their energies agreed within 0.13 meV per atom in nine of ten, but about one magnetic run in fifty ended in another state."}, "notes": ["A learned potential took the relaxation's first steps, and DFT finished it. No distortion of lower symmetry was looked for, except any that an order of spins or orbitals brings, so the crystal may be unstable against one.", "The values with spin–orbit coupling rest on a further run, with no atom moved. All the others leave it out.", "The hull is built from a list of measured and predicted phases of these elements, in the same method. Most of those were relaxed by a learned potential and then loosely by DFT, which in a few left the potential's cell as it was.", "In our tests the cohesive energies of 22 transition metals missed by 0.4 eV per atom on average, and a compound carries its elements' errors in proportion.", "The states at the Fermi level are averaged over about 0.1 eV.", "A label such as La1 counts that element's sites, in the structure's order.", "The formation energy is relative to double hcp La, fcc Pd (ferromagnetic in r²SCAN, unlike the real metal; the moments lower that metal by about 10 meV per Pd atom), fcc Pt and diamond Ge."], "values": {"formation_energy_eV_per_atom": -1.008, "energy_above_hull_meV_per_atom": 57, "cohesive_energy_eV_per_atom": 5.27, "band_gap_eV": 0.0, "states_at_fermi_level_per_eV_per_atom": 0.61, "unenhanced_sommerfeld_coefficient_mJ_per_K2_per_mol_of_atoms": 1.43, "density_g_per_cm3": 9.24, "volume_Å3_per_atom": 21.41, "magnetic_order": "none", "formation_energy_with_spin_orbit_eV_per_atom": -0.999, "band_gap_with_spin_orbit_eV": 0.0, "states_at_fermi_level_with_spin_orbit_per_eV_per_atom": 0.61, "dimensions_of_bonding": 3, "is_polar": false, "nearest_neighbours_Å": {"Pd–Ge": 2.49, "Pt–Ge": 2.5, "La–Pd": 3.24, "La–Ge": 3.27}, "neighbours": {"La1": "4 Pd at 3.24 Å and 8 Ge at 3.31 Å", "La2": "6 Ge (2 at 3.27 and 4 at 3.29 Å), 4 Pd at 3.32 Å and 4 Pt (2 at 3.33 and 2 at 3.35 Å) [1 more Ge at 3.89 Å]", "Pd": "3 Ge (1 at 2.49 and 2 at 2.50 Å) and 6 La (2 at 3.24 and 4 at 3.32 Å)", "Pt": "4 Ge (2 at 2.50 and 2 at 2.60 Å), 4 Pt at 3.06 Å and 4 La (2 at 3.33 and 2 at 3.35 Å)", "Ge1": "2 Pd at 2.50 Å, 1 Ge at 2.51 Å and 6 La (2 at 3.27 and 4 at 3.31 Å)", "Ge2": "1 Pd at 2.49 Å, 4 Pt (2 at 2.50 and 2 at 2.60 Å) and 4 La at 3.29 Å [1 more La at 3.89 Å]"}, "lowest_mixture_of_other_formulas": [{"formula": "LaPtGe", "space_group": "I4_1md", "share_of_atoms": 0.409, "formation_energy_eV_per_atom": -1.206, "structure_is_from": "the Materials Project"}, {"formula": "La2Pd3Ge3", "space_group": "Pmmn", "share_of_atoms": 0.364, "formation_energy_eV_per_atom": -0.944, "structure_is_by_analogy": true}, {"formula": "LaPdPtGe2", "space_group": "P4/nmm", "share_of_atoms": 0.227, "formation_energy_eV_per_atom": -0.991, "structure_is_from": "OQMD"}], "energy_above_that_mixture_meV_per_atom": 54}, "structure": {"cell": {"a": 4.262, "b": 4.398, "c": 25.125}, "sites": [["La", "2a", 0, 0, 0], ["La", "4j", 0.5, 0, 0.3514], ["Pd", "4j", 0.5, 0, 0.0973], ["Pt", "4i", 0, 0, 0.2484], ["Ge", "4i", 0, 0, 0.45], ["Ge", "4j", 0.5, 0, 0.1964]], "relaxed_in": "r²SCAN", "before_relaxation": {"source": "a calculated one from the Open Quantum Materials Database", "space_group": "Immm", "cell": {"a": 4.23, "b": 4.422, "c": 25.399}, "sites": [["La", "2a", 0, 0, 0], ["La", "4j", 0.5, 0, 0.3518], ["Pd", "4j", 0.5, 0, 0.0972], ["Pt", "4i", 0, 0, 0.2499], ["Ge", "4i", 0, 0, 0.4503], ["Ge", "4j", 0.5, 0, 0.1958]]}}, "notes_on_the_results": {"notes": ["The crystal lies 57 meV per atom above another structure of this formula, one built by analogy with a form of La₃Rh₂Pt₂Ge₄, in space group Immm too but with its atoms arranged differently. That structure has a formation energy of −1.065 eV per atom and 21.4 Å³ per atom, and is listed with 11 atoms in its primitive cell. On its own mesh of k-points, that structure's gap is zero in r²SCAN.", "No lower state came from starting with parallel or opposed spins."]}, "run_times": {"relaxation_and_ground_state": ["The learned potential PET-MAD, first guess at the structure, which DFT may not use (11 atoms): 11 s on 4 vCPUs (Intel Xeon).", "r²SCAN single point, 8 runs (11 atoms): from 14 s (128 k-points, light settings) to 57 s (400 k-points) on 4 vCPUs (Intel Xeon), summing to 4.9 min.", "r²SCAN single point, 4 runs (22 atoms, spin-polarised, light settings): from 21 s (64 k-points) to 78 s (100 k-points) on 16 vCPUs (Intel Xeon), summing to 2.4 min.", "r²SCAN relaxation (11 atoms, 200 k-points, 6 steps): 31 s on 16 vCPUs (Intel Xeon).", "r²SCAN single point with band energies (11 atoms, 200 k-points, bands at 171 k-points): 56 s on 16 vCPUs (Intel Xeon).", "r²SCAN single point with density of states (11 atoms, 147 k-points, 1,176-point k-mesh for the density of states): 19 s on 16 vCPUs (Intel Xeon).", "r²SCAN+SOC single point with density of states (11 atoms, 147 k-points, 1,176-point k-mesh for the density of states): 56 s on 16 vCPUs (Intel Xeon).", "Together these used 1.7 vCPU-hours."]}}